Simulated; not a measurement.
{"material": "amorphous SiO₂/largely crystalline HfO₂ with an oxide layer of 75% C and 25% Al", "family": "dipole layers between amorphous silica and largely crystalline hafnia", "design": {"dopant": "C", "codopant": "Al", "share": 25}, "added_cations_1e14_per_cm2": {"Al": 1.81, "C": 5.44}, "method": "Learned potentials made this structure. NEP89 quenched the two films, and PET-MAD relaxed them, and then, with every mass set to 25 u, melted the middle of the stack at 5000 K, held it at 3200 K for 4.5 ps, cooled it to 1400 K in 9 ps and then to 100 K, and relaxed it. r²SCAN at 500 eV (PAW, Γ point, dipole correction) then relaxed it for up to 12 steps, towards 0.12 eV/Å. Atoms tagged 0 stayed where the potentials put them, and those tagged 2 moved as one body. The undoped stacks' and crystalline oxides' values were calculated beforehand in the DFT code, with the same PAW files. A threshold shift is the vacuum step of a blank, which is the same stack with a layer of HfO₂, less this stack's. In trials with C alone, no chain of bonds joined the silica to the hafnia in 12 of 16 cells. The shift of such a cell is that of two separate faces with the oxide between them, and not of a bonded gate stack. About half of the carbon was free CO₂.", "check_against_measurements": "This method missed its check: for six elements, differences between mean shifts were 0.32 V off, where 0.25 was allowed and predicting no change gives 0.44. That supports a large change's direction, and not its size. The other quantities are unchecked. Measured with Al alone, in other stacks: +40 mV for each 10¹⁴/cm² (Suarez-Segovia et al., IEEE Electron Device Letters), and +0.12 V for 0.56 nm of its oxide (Zheng et al., IEEE Transactions on Electron Devices, 2022). No measured shift was compared for C.", "limits": "There is no silicon channel, gate metal or fixed charge, and the layer was put at the interface by hand. The potentials have no explicit long-range electrostatics. PET-MAD's energies favour large dipoles more than r²SCAN's do, so it probably exaggerates differences between layers. The slab's free faces can set its gap. The melt's height is fixed by an assumed volume for each oxide, which the added thickness mostly repeats.", "note": "This is one small glass. Its step scatters from glass to glass by 0.6 to 1.2 V, depending on the layer, so only the mean of many is a prediction. A state's shares are as the DFT code divides it among the atoms, and another division would give other shares.", "zero_of_the_shifts": "The blank only adds HfO₂ to HfO₂, which should shift nothing, yet its vacuum step lies 0.26 ± 0.05 V from that of the stack with no layer, for an unknown cause. So the zero of these shifts is unsure by about that much, and those from the blank were mostly more negative than the measured ones.", "threshold_shift_of_all_cells_V": {"mean": -0.354, "standard_error": 0.119, "cells": 121, "mean_from_the_stack_with_no_layer": -0.088}, "r2SCAN": {"vacuum_step_hafnia_less_silica_eV": -2.523, "slab_gap_eV": 3.615, "highest_filled_state_shares": {"O": 0.96, "Si": 0.03, "Hf": 0.01, "C": 0.0, "Al": 0.0}, "lowest_empty_state_shares": {"O": 0.4, "Si": 0.0, "Hf": 0.6, "C": 0.0, "Al": 0.0}, "threshold_shift_V": 1.525, "largest_force_left_eV_per_angstrom": 0.893, "dopants": {"Al": {"effective_coordination_number": 3.7, "oxygen_bond_angstrom": 1.748, "share_of_its_oxygens_on_Si": 0.14, "share_of_its_oxygens_on_Hf": 0.57}, "C": {"effective_coordination_number": 2.23, "oxygen_bond_angstrom": 1.196, "share_of_its_oxygens_on_Si": 0.0, "share_of_its_oxygens_on_Hf": 0.29}}, "Si_O_Si_bridges": 46, "oxygens_on_one_Si": 4, "O_O_bonds": 0}, "structure_from_the_learned_potentials": {"cell_angstrom": [10.5, 10.5, 30.0], "elements": "O O Si Si Si Si O Si O O O Si O O O O O O O O Si Si Si Si O O O O O O O Si O O O O O O Si O Si O O O Si Si Si Si O O Si Si Si O O O Si O O O O O O Si Si Si O O O O O O Hf O O O Hf O Hf O O Hf Hf O Hf O O O O Hf O Hf Hf O O O O O O O O O O O O O O O O Hf O O Hf Hf O Hf O O O O Hf Hf Hf O Hf Hf Hf Hf O O O O O O Hf O O O O Hf Hf O O Hf O O O O O O O C C O O C C O O O Al C O O C Al O", "tags": "01000011111001110101001001000010001001101101101111101111101100010011000011211122222122212221112211222121211111121222211212121221121122211211212111111111111111111111111", "positions_angstrom": [[1.488, 1.186, 6.969], [3.386, 1.4, 9.756], [5.208, 3.607, 6.314], [2.001, 6.512, 8.534], [0.108, 1.765, 7.664], [2.524, 10.424, 6.744], [0.412, 4.4, 11.977], [6.66, 0.916, 12.043], [2.99, 4.768, 12.092], [5.068, 0.921, 12.339], [7.116, 2.448, 12.085], [10.142, 4.735, 7.964], [2.964, 9.984, 8.262], [9.129, 9.114, 10.597], [4.57, 9.478, 10.213], [3.96, 1.95, 16.715], [0.076, 7.246, 5.17], [8.572, 8.108, 12.912], [6.92, 10.474, 6.182], [7.153, 8.784, 14.985], [5.449, 0.636, 6.516], [6.545, 5.991, 6.455], [4.354, 5.401, 11.499], [3.738, 6.014, 6.178], [5.057, 3.62, 7.93], [6.708, 3.922, 9.938], [7.717, 6.801, 5.699], [5.443, 2.107, 5.837], [2.614, 6.814, 5.346], [1.752, 9.341, 5.812], [2.11, 7.512, 9.948], [5.653, 4.68, 8.993], [9.348, 0.839, 7.155], [1.266, 7.563, 7.538], [6.687, 8.124, 10.28], [9.539, 5.99, 7.143], [3.376, 6.123, 7.763], [1.54, 10.31, 10.635], [9.684, 4.946, 11.02], [9.103, 8.836, 6.285], [5.325, 8.354, 11.175], [0.377, 1.457, 9.189], [10.342, 3.314, 7.184], [2.722, 3.773, 17.19], [6.935, 3.936, 11.54], [9.23, 7.217, 6.099], [1.855, 3.567, 12.041], [7.322, 9.032, 13.427], [4.406, 5.094, 9.909], [9.455, 4.437, 9.452], [1.753, 1.313, 10.052], [4.172, 0.146, 9.141], [1.906, 8.754, 11.133], [8.335, 4.639, 11.867], [9.695, 6.56, 10.937], [0.634, 8.322, 12.052], [9.608, 7.995, 11.66], [7.96, 9.428, 8.379], [1.69, 2.8, 10.645], [7.032, 0.249, 10.583], [6.523, 4.466, 5.888], [3.907, 4.44, 5.75], [3.986, 0.092, 5.996], [7.68, 9.386, 9.95], [1.427, 7.761, 5.922], [8.323, 10.082, 6.953], [5.664, 4.718, 12.203], [3.018, 9.18, 12.257], [5.176, 6.732, 5.988], [1.083, 5.178, 8.574], [6.45, 5.825, 8.106], [5.37, 0.556, 8.135], [7.357, 1.935, 20.803], [2.506, 8.083, 20.405], [7.497, 4.309, 23.008], [2.516, 10.006, 17.438], [5.987, 9.8, 19.335], [9.297, 5.986, 21.098], [7.498, 8.09, 24.387], [0.502, 6.843, 22.805], [3.998, 4.314, 23.017], [5.748, 5.425, 23.291], [3.996, 8.092, 24.392], [0.112, 8.517, 19.595], [5.748, 0.181, 23.299], [0.498, 4.314, 23.017], [9.247, 1.544, 24.78], [0.52, 3.067, 18.823], [2.247, 1.548, 24.787], [3.997, 2.844, 24.411], [5.748, 1.546, 24.777], [0.713, 6.972, 20.702], [7.329, 6.871, 20.62], [3.796, 5.572, 19.081], [2.248, 9.241, 24.824], [2.248, 3.993, 24.83], [7.825, 8.795, 20.455], [5.761, 5.745, 21.24], [9.244, 3.989, 24.829], [0.5, 9.568, 23.007], [3.99, 1.595, 22.824], [7.775, 9.095, 17.935], [2.246, 6.798, 24.77], [7.824, 5.027, 15.008], [7.496, 1.591, 22.822], [2.224, 2.95, 20.801], [0.604, 5.612, 19.195], [5.523, 7.909, 19.828], [6.081, 7.038, 16.821], [3.324, 0.509, 13.118], [7.48, 0.799, 19.177], [3.986, 6.844, 22.806], [9.085, 9.854, 19.332], [0.5, 8.091, 24.392], [5.75, 9.237, 24.819], [2.248, 0.187, 23.305], [7.498, 9.564, 23.001], [2.095, 0.435, 21.096], [0.763, 10.437, 14.412], [3.996, 9.568, 23.007], [2.023, 9.75, 19.288], [0.497, 2.844, 24.412], [4.017, 1.692, 20.682], [9.249, 6.794, 24.759], [0.452, 1.786, 20.67], [9.248, 5.424, 23.291], [2.247, 5.431, 23.296], [4.058, 6.722, 20.611], [5.652, 2.858, 20.634], [5.751, 3.99, 24.83], [7.753, 5.785, 19.014], [4.06, 0.047, 19.473], [5.746, 6.797, 24.758], [0.499, 1.596, 22.824], [7.498, 2.842, 24.408], [2.254, 5.614, 21.171], [9.267, 0.513, 21.162], [9.246, 9.234, 24.817], [0.359, 0.488, 19.146], [9.315, 4.662, 19.324], [9.249, 0.181, 23.3], [5.828, 0.358, 21.19], [7.496, 6.837, 22.803], [2.298, 4.341, 19.306], [4.48, 7.015, 11.506], [9.315, 3.651, 17.524], [0.164, 1.973, 16.841], [3.646, 2.682, 18.803], [5.778, 4.753, 17.01], [1.972, 7.36, 17.631], [5.921, 8.751, 12.636], [5.959, 5.877, 16.926], [0.306, 9.819, 15.279], [8.888, 3.022, 14.544], [9.07, 3.101, 20.578], [3.446, 2.787, 17.501], [2.511, 7.442, 16.605], [10.338, 9.177, 16.124], [3.81, 0.026, 14.875], [5.38, 9.819, 17.244], [3.891, 0.135, 16.592], [10.327, 2.821, 17.603], [3.058, 7.488, 15.59], [2.298, 2.325, 13.018], [8.364, 4.024, 14.772], [6.728, 8.895, 16.592], [7.566, 0.12, 13.143]]}, "structure_after_r2SCAN": {"cell_angstrom": [10.5, 10.5, 30.0], "elements": "O O Si Si Si Si O Si O O O Si O O O O O O O O Si Si Si Si O O O O O O O Si O O O O O O Si O Si O O O Si Si Si Si O O Si Si Si O O O Si O O O O O O Si Si Si O O O O O O Hf O O O Hf O Hf O O Hf Hf O Hf O O O O Hf O Hf Hf O O O O O O O O O O O O O O O O Hf O O Hf Hf O Hf O O O O Hf Hf Hf O Hf Hf Hf Hf O O O O O O Hf O O O O Hf Hf O O Hf O O O O O O O C C O O C C O O O Al C O O C Al O", "tags": "01000011111001110101001001000010001001101101101111101111101100010011000011211122222122212221112211222121211111121222211212121221121122211211212111111111111111111111111", "positions_angstrom": [[1.488, 1.186, 6.969], [3.405, 1.414, 9.754], [5.208, 3.607, 6.314], [2.001, 6.512, 8.534], [0.108, 1.765, 7.664], [2.524, 10.424, 6.744], [0.397, 4.412, 11.952], [6.61, 0.901, 12.048], [2.975, 4.79, 12.082], [5.015, 0.876, 12.329], [7.065, 2.432, 12.1], [10.142, 4.735, 7.964], [2.964, 9.984, 8.262], [9.109, 9.132, 10.61], [4.558, 9.478, 10.214], [3.626, 1.972, 16.705], [0.076, 7.246, 5.17], [8.572, 8.131, 12.936], [6.92, 10.474, 6.182], [7.083, 8.769, 14.988], [5.449, 0.636, 6.516], [6.545, 5.991, 6.455], [4.351, 5.393, 11.494], [3.738, 6.014, 6.178], [5.057, 3.62, 7.93], [6.698, 3.918, 9.946], [7.717, 6.801, 5.699], [5.443, 2.107, 5.837], [2.614, 6.814, 5.346], [1.752, 9.341, 5.812], [2.102, 7.53, 9.95], [5.653, 4.68, 8.993], [9.348, 0.839, 7.155], [1.266, 7.563, 7.538], [6.679, 8.125, 10.267], [9.539, 5.99, 7.143], [3.376, 6.123, 7.763], [1.63, 10.401, 10.808], [9.658, 4.955, 11.012], [9.103, 8.836, 6.285], [5.317, 8.349, 11.161], [0.395, 1.399, 9.186], [10.342, 3.314, 7.184], [2.618, 3.953, 17.08], [6.916, 3.92, 11.546], [9.23, 7.217, 6.099], [1.844, 3.592, 11.993], [7.295, 9.025, 13.431], [4.401, 5.078, 9.91], [9.446, 4.445, 9.45], [1.775, 1.352, 10.05], [4.172, 0.146, 9.141], [1.911, 8.739, 11.151], [8.319, 4.622, 11.865], [9.648, 6.57, 10.949], [0.612, 8.337, 12.042], [9.584, 8.007, 11.661], [7.96, 9.428, 8.379], [1.7, 2.864, 10.571], [7.008, 0.244, 10.593], [6.523, 4.466, 5.888], [3.907, 4.44, 5.75], [3.986, 0.092, 5.996], [7.664, 9.392, 9.944], [1.427, 7.761, 5.922], [8.323, 10.082, 6.953], [5.649, 4.707, 12.216], [3.04, 9.065, 12.28], [5.176, 6.732, 5.988], [1.083, 5.178, 8.574], [6.45, 5.825, 8.106], [5.37, 0.556, 8.135], [7.296, 2.243, 20.712], [2.437, 8.377, 20.338], [7.427, 4.648, 22.923], [2.452, 9.882, 17.408], [5.902, 10.118, 19.231], [9.234, 6.285, 21.014], [7.428, 8.429, 24.302], [0.432, 7.182, 22.72], [3.927, 4.654, 22.932], [5.678, 5.765, 23.206], [3.926, 8.432, 24.308], [0.062, 8.818, 19.513], [5.678, 0.521, 23.214], [0.427, 4.653, 22.932], [9.177, 1.883, 24.695], [0.443, 3.379, 18.725], [2.176, 1.888, 24.702], [3.927, 3.184, 24.326], [5.678, 1.885, 24.692], [0.649, 7.264, 20.614], [7.26, 7.186, 20.539], [3.703, 5.932, 18.932], [2.178, 9.58, 24.739], [2.177, 4.333, 24.745], [7.808, 9.09, 20.401], [5.686, 6.055, 21.152], [9.174, 4.328, 24.744], [0.43, 9.907, 22.922], [3.92, 1.935, 22.739], [7.683, 9.354, 17.886], [2.176, 7.138, 24.686], [8.19, 5.558, 15.024], [7.426, 1.93, 22.737], [2.175, 3.277, 20.642], [0.542, 5.932, 19.095], [5.464, 8.243, 19.807], [5.886, 7.267, 16.943], [3.228, 0.477, 13.023], [7.409, 1.09, 19.092], [3.915, 7.183, 22.722], [9.014, 10.151, 19.247], [0.429, 8.43, 24.307], [5.679, 9.576, 24.734], [2.177, 0.526, 23.22], [7.427, 9.903, 22.916], [2.038, 0.772, 21.043], [0.865, 10.665, 14.052], [3.926, 9.907, 22.922], [1.947, 10.025, 19.247], [0.427, 3.183, 24.327], [3.957, 2.024, 20.582], [9.178, 7.133, 24.674], [0.394, 2.107, 20.57], [9.177, 5.764, 23.206], [2.177, 5.77, 23.211], [3.992, 7.022, 20.51], [5.602, 3.177, 20.582], [5.68, 4.33, 24.745], [7.681, 6.089, 18.939], [3.963, 0.386, 19.364], [5.676, 7.136, 24.673], [0.429, 1.935, 22.74], [7.427, 3.181, 24.323], [2.196, 5.92, 21.076], [9.205, 0.837, 21.07], [9.176, 9.574, 24.732], [0.311, 0.8, 19.06], [9.25, 4.98, 19.227], [9.179, 0.52, 23.215], [5.748, 0.674, 21.096], [7.426, 7.177, 22.718], [2.241, 4.657, 19.13], [4.5, 6.998, 11.48], [9.21, 3.937, 17.444], [0.096, 2.294, 16.733], [3.698, 3.002, 18.68], [5.807, 4.961, 16.744], [1.633, 6.693, 16.554], [5.916, 8.731, 12.624], [5.871, 6.097, 16.844], [0.196, 10.278, 14.912], [8.914, 3.413, 14.502], [8.996, 3.423, 20.482], [3.314, 2.947, 17.423], [2.527, 6.845, 15.816], [10.025, 9.873, 15.754], [3.681, 0.046, 14.81], [5.294, 10.019, 17.178], [3.732, 0.164, 16.516], [10.235, 3.127, 17.504], [3.442, 6.974, 15.102], [2.268, 2.335, 12.949], [8.555, 4.482, 14.762], [6.631, 9.052, 16.558], [7.519, 0.119, 13.164]]}, "run_times": ["melt and quench of 2 cells with the learned potential PET-MAD, 64 runs (167 atoms): 2,160 to 5,905 s each on 4 vCPUs (AMD EPYC, Intel Xeon).", "r²SCAN relaxation, 125 runs (167 atoms): 148 to 845 s each on 16 vCPUs (AMD EPYC, Intel Xeon).", "HSE06 single point, 4 runs (167 atoms): 375 to 515 s each on 16 vCPUs (AMD EPYC)."]}